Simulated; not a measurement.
{"formula": "KCoMnS3", "space_group": "P2_1/m", "property": "magnetic ground state among collinear orders", "method": {"name": "r²SCAN", "program": "dft", "known_error": "On insulators without a U in our tests, it told rightly whether a magnet has a net moment or is an antiferromagnet in 124 of 135, missed measured ordered moments by 0.4 μB on average, and gave an order to 9 of 22 that really have none. Its competing phases and elements may have used any of our builds. Put on one zero, their energies agreed within 0.13 meV per atom in nine of ten, but about one magnetic run in fifty ended in another state."}, "notes": ["The moments are spins alone, and a site's is that within a sphere whose radius is about 0.4 of its atom's shortest bond.", "A label such as S1 counts that element's sites, in the structure's order.", "r²SCAN's large moments can open a gap in a chalcogenide or pnictide of Fe, Co or Ni that is really a metal, as FeSe is, though a real gap may also be over twice as wide."], "caution": "Some of these results are doubtful; see the notes after them.", "structure": {"cell": {"a": 8.407, "b": 3.556, "c": 9.391, "beta": 106.64}, "sites": [["K", "2e", 0.1931, 0.25, 0.221], ["Co", "2e", 0.0887, 0.25, 0.6037], ["Mn", "2e", 0.6435, 0.25, 0.1193], ["S", "2e", 0.1575, 0.25, 0.8548], ["S", "2e", 0.5288, 0.25, 0.8436], ["S", "2e", 0.8142, 0.25, 0.4943]], "relaxed_in": "r²SCAN", "starting_structure": "a calculated one from the Alexandria database"}, "values": {"magnetic_order": "antiferromagnetic", "kind_of_order_is_decided_in_this_method": true, "net_moment_μB_per_formula_unit": 0.0, "site_moments_μB": {"Co": [2.07, -2.07], "Mn": [3.67, -3.67], "S1": [0.12, -0.12], "S2": [0.1, -0.1], "S3": [0.04, -0.04]}, "list_of_orders": [{"order": "the ground state's order (spins opposed in all of the Co–Co pairs at 2.78 Å, all of the Co–Mn pairs at 3.33 Å, none at 4.96 Å and all at 6.91 Å)", "energy_meV_per_magnetic_atom": -174}, {"order": "spins opposed in all of the Co–Co pairs at 2.78 Å, all of the Co–Mn pairs at 3.33 Å, none at 4.96 Å and none at 6.91 Å", "energy_meV_per_magnetic_atom": -174}, {"order": "spins opposed in half of the Co–Co pairs at 2.78 Å, half of the Co–Mn pairs at 3.33 Å, all at 4.96 Å and all at 6.91 Å", "energy_meV_per_magnetic_atom": -158}, {"order": "Co opposed to Mn (spins opposed in none of the Co–Co pairs at 2.78 Å, all of the Co–Mn pairs at 3.33 Å, all at 4.96 Å and all at 6.91 Å)", "energy_meV_per_magnetic_atom": -71}, {"order": "parallel spins", "energy_meV_per_magnetic_atom": 0}]}, "ground_state": {"method": "r²SCAN", "program": "dft", "energy_above_hull_meV_per_atom": 48}, "notes_on_the_results": {"notes": ["By their coarse meshes of k-points, the list's energies can be several meV off.", "The crystal's relaxation moved far from the starting structure.", "Spins are opposed in all of the Co–Co pairs at 2.74 Å and in all of the Mn–Mn pairs at 3.30 Å.", "This is the lowest state found from 45 collinear starts. The list's distances and energies, per Co or Mn atom, are from rougher runs with fewer k-points, on one structure close to the final one. With the two compared states relaxed and with the full k-points, this state lies 170 meV per Co or Mn atom below parallel spins. The list leaves out further states, from −145 up."]}}